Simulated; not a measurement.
{"formula": "WOF4", "space_group": "I4", "property": "effective masses", "method": {"name": "r²SCAN+rVV10 without spin–orbit coupling or phonons, as the bare bands' conductivity masses, averaged over each edge's carriers at 300 K", "program": "The DFT code and BoltzTraP2 26.3.1"}, "notes": ["A carrier's mass is the harmonic mean over directions.", "The distance to the next band is the least at one k-point, among the states within 0.1 eV of the edge.", "Spin–orbit coupling on its heavy atoms can change the masses markedly.", "Values are capped at 50 mₑ. A heavier mass is only rough, and the interpolation's noise can make it far too light.", "Coordinates of k are in the reciprocal axes of the conventional cell.", "The remaining notes are on the crystal's structure and ground state.", "In a wide-gap oxide of Ti, V, Nb, Ta, Mo or W, the gap in r²SCAN+rVV10 is typically 0 to 15% below the measured edge of absorption, by our tests.", "With spin–orbit coupling a gap in r²SCAN+rVV10 is usually too narrow, so it needn't be nearer the real one than the gap without."], "caution": "Some of these results are doubtful; see the notes after them.", "structure": {"cell": {"a": 6.317, "c": 3.955}, "sites": [["W", "2a", 0, 0, 0], ["O", "2a", 0, 0, 0.4346], ["F", "8c", 0.0857, 0.2746, 0.9186]], "relaxed_in": "r²SCAN+rVV10", "starting_structure": "a calculated one from the Materials Project"}, "values": {"electron_mass_mₑ": 7.0, "electron_masses_by_direction_mₑ": {"in the ab plane": 5.6, "along c": 15}, "electron_density_of_states_mass_mₑ": 6.8, "effective_density_of_conduction_states_at_300_K_per_cm3": 4.4e+20, "conduction_bottom_at": "zone-boundary point k = (1, 0, 0)", "distance_to_the_next_conduction_band_eV": 0.19, "hole_mass_mₑ": 6.3, "hole_masses_by_direction_mₑ": {"in the ab plane": "over 50", "along c": 2.3}, "hole_density_of_states_mass_mₑ": 30, "effective_density_of_valence_states_at_300_K_per_cm3": 4.1e+21, "valence_top_at": "near k = (0.46, 0.5, 0.44)", "distance_to_the_next_valence_band_eV": 0.0}, "ground_state": {"method": "r²SCAN+rVV10", "program": "dft", "energy_above_hull_meV_per_atom": 0, "magnetic_order": "none"}, "notes_on_the_results": {"notes": ["Holes, whose edge lies at a point near k = (0.46, 0.5, 0.44): 62 mₑ in the ab plane and 2.27 along c, with a harmonic mean of 6.34. Their density-of-states mass, with all bands and valleys, is 30.0 mₑ. At the edge's own wavevector, the next band lies 0.07 eV lower. Among the states within 0.1 eV of the edge, that vertical distance falls to zero.", "HSE06 puts the valence top near k = (0, 0, 0.54), so the holes' masses may differ from these."], "on_the_method": {"known_error": "We have no test on bands as narrow as its electrons' and holes', whose masses depend strongly on the functional, and whose real carriers often hop as small polarons."}}, "run_times": {"this_property": ["r²SCAN+rVV10 single point with band energies, 6 runs (6 atoms, 108 k-points): from 6 s (bands at 1 k-point) to 17 s (bands at 320 k-points) on 4 vCPUs (AMD EPYC), summing to 69 s.", "BoltzTraP2, band interpolation and Boltzmann transport (6 atoms, 5 bands, 513 irreducible k-points): 18 s on 4 vCPUs (Intel Xeon).", "Together these used 5.8 vCPU-minutes."]}}